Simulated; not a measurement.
{"material": "amorphous HfSiO₄", "defect": "S in place of Hf", "method": "These results are calculated by density functional theory, in the hybrid HSE06 unless a key names another functional. The film is modelled by 6 periodic cells, with no surface, which were chosen from 8 for a low energy, a wide gap and few dangling bonds. First the learned potential PET-MAD-S 1.6 quenched them from the melt at about 70 K/ps, with springs to keep hot anions from pairing. r²SCAN then aged each by keeping whichever of over 100 local disturbances lowered it, and r²SCAN+rVV10 relaxed it to zero stress. Plain r²SCAN then relaxed its atoms once more. Each site is a random Hf atom of a cell. The film only relaxes about the defect, and isn't melted or annealed with it, so an impurity that was there during growth may be bonded otherwise. Our plane-wave PAW DFT code relaxed each charge at fixed volume and spin, first in r²SCAN (500 eV) from distorted starts and from the neighbouring charges' structures, and then in HSE06 (450 eV) from the best of those, at Γ. Spin–orbit coupling and zero-point motion are left out. Charged cells have Kumagai and Oba's correction, and vertical levels that of Gake et al., both in our own code, with the film's dielectric constants from perturbation theory in r²SCAN, at Γ in one to three of its cells.", "known_error": "In our tests, mostly on vacancies, H and main-group guests in oxides and nitrides, a site's thermodynamic level in HSE06 moved by 0.05 eV in VASP at the same structures (root mean square), by 0.2 in a cell four times as large, and by 0.2 with 60% more starts, which moved a mean of six sites by 0.1. Most hardly moved, and a few by 1 eV or more. Those starts moved HSE06's vertical levels by 0.4 eV, and formation energies in both HSE06 and r²SCAN by 0.2, apart from two sites in Si₃N₄. Where we compared them, HSE06's gaps of such cells lay from about 1.5 eV under measured ones (SiO₂ and AlN) to about 1 over (Nb₂O₅), so whether a level near an edge is in a real film's gap isn't settled.", "check_against_measurements": "In HSE06, eleven vertical levels in amorphous oxides were 0.9 eV from measured absorption, photoemission and detrapping energies (root mean square), which misses our bar of 0.6, though an absorption also has the attraction that these leave out. The error in a change was 1.2 eV, against 2.1 for predicting none. HSE06's thermodynamic levels in two silicate glasses failed against redox potentials in melts: under 80% of pairs were in order, and changes were worse than predicting none. A melt compensates each charge and these cells don't, and the errors follow the defect's charge, by about 1 eV for each unit.", "definitions": "A level is the Fermi level at which two relaxed charges are equal in energy, whatever barrier lies between them. A vertical level keeps the atoms of its first charge, and has no attraction between electron and hole. Each method's edges are its own highest filled and lowest empty levels of the same cell with nothing added. They can be tail states, and they and the film's own traps can lie on the miscoordinated atoms that a fast quench leaves. U is the level at which a charge gains an electron less that at which it loses one. It is given only at sites where every carrier is on or beside the defect, and the spin on the S changes in both steps with no bond between anions made or broken, so its mean needn't be the difference of the mean levels. A carrier counts as spread if under about half of it lies in a sphere of 15 atoms' volume. So small a cell can't hold a shallow, hydrogen-like state. A state with no unpaired electron is spin-restricted. Each method has its own state of each charge, which is the lowest that it found, except that one with a spread carrier has to be 0.7 eV lower to count, and one with a carrier trapped elsewhere 0.5 eV. Charges that weren't tried can be lower, as the film itself can trap further carriers. A bond is any contact within 0.45 Å of the covalent radii's sum that no third atom bridges at over 80°. Formation energies have the Fermi level at the method's own valence edge, and exchange atoms with orthorhombic S₈ and hcp Hf. They leave out what the glass itself gained, where undoing the defect shows a gain. If the S held all the change, its formal valence would be the charge plus 4. An atom's spin or share is that in its Voronoi cell.", "charges_tried": ["+2", "+1", "0", "−1"], "site": "2 of 6", "place_angstrom": [6.29, 4.38, 2.33], "bonds_of_the_Hf_that_was_there_in_r2scan": "O at 1.91, O at 1.94, O at 2.04, O at 2.21, O at 2.24, O at 2.58 Å", "the_host_cells_atoms_by_number_of_bonds_in_r2scan": {"Hf": {"5": 3, "6": 8, "7": 5, "8": 2}, "O": {"2": 35, "3": 32, "4": 5}, "Si": {"4": 18}}, "structure_before_relaxing_made_from_the_r2scan_host": {"lattice_angstrom": [[11.216, -0.168, -0.146], [-0.168, 11.274, -0.493], [-0.139, -0.49, 11.715]], "positions_angstrom": {"Hf1": [1.93, 1.25, 8.39], "Hf2": [2.91, 9.06, 1.54], "Hf3": [10.09, 8.39, 4.92], "Hf4": [0.16, 4.84, 1.02], "Hf5": [9.53, 5.81, 10.0], "Hf6": [2.87, 10.13, 9.76], "Hf7": [3.73, 6.86, 9.02], "Hf8": [10.75, 9.46, 1.72], "Hf9": [5.75, 0.67, 1.84], "Hf10": [1.45, 8.65, 7.02], "Hf11": [9.83, 2.53, 3.53], "Hf12": [9.43, 9.12, 8.58], "Hf13": [6.83, 5.53, 8.17], "Hf14": [1.08, 7.36, 10.75], "Hf15": [6.08, 7.21, 0.32], "Hf16": [0.97, 0.13, 5.03], "Hf17": [6.47, 8.53, 9.3], "O18": [9.74, 5.62, 2.14], "O19": [7.27, 0.01, 6.18], "O20": [1.06, 9.47, 5.3], "O21": [1.35, 10.7, 2.19], "O22": [5.61, 6.73, 10.04], "O23": [9.31, 8.12, 2.23], "O24": [11.22, 6.27, -0.28], "O25": [7.49, 9.39, 7.6], "O26": [4.58, 8.04, 1.12], "O27": [2.6, 1.83, 1.89], "O28": [9.45, 2.21, 8.17], "O29": [4.78, 4.81, 3.42], "O30": [7.71, 4.03, 3.76], "O31": [6.89, 4.81, 6.34], "O32": [3.09, 2.79, 7.92], "O33": [0.94, 1.02, 6.74], "O34": [7.64, 3.45, 0.33], "O35": [2.51, 5.75, 4.5], "O36": [10.19, -0.3, 8.95], "O37": [7.93, 9.89, 9.94], "O38": [8.47, 1.25, 4.09], "O39": [7.17, 4.47, 9.86], "O40": [9.7, 3.88, 11.03], "O41": [3.83, 0.64, 9.33], "O42": [7.16, 6.43, 2.04], "O43": [5.62, 9.14, 5.75], "O44": [0.48, 1.97, 9.48], "O45": [6.55, 2.37, 5.43], "O46": [9.89, 2.95, 1.48], "O47": [4.76, 4.96, 8.35], "O48": [11.25, 4.01, 7.08], "O49": [0.69, 6.78, 6.68], "O50": [2.0, 0.77, -0.49], "O51": [8.05, 7.11, 8.97], "O52": [5.71, 2.35, 10.27], "O53": [11.26, 1.35, 3.76], "O54": [1.95, -0.84, 8.53], "O55": [7.51, 0.28, 1.08], "O56": [3.42, 7.96, 6.87], "O57": [9.55, 10.2, 0.39], "O58": [0.28, 7.05, 3.86], "O59": [8.51, 6.8, -0.02], "O60": [8.97, 4.82, 8.13], "O61": [2.76, 0.8, 4.42], "O62": [4.92, 6.66, 5.15], "O63": [4.0, 4.26, 5.93], "O64": [10.4, 7.92, 9.88], "O65": [4.52, 8.95, 9.31], "O66": [2.79, 6.28, 10.58], "O67": [2.41, 8.95, 11.32], "O68": [0.91, 8.43, 1.08], "O69": [9.02, 3.35, 5.86], "O70": [3.8, 10.9, 1.83], "O71": [0.2, 5.91, 9.16], "O72": [5.77, 7.29, 7.58], "O73": [6.1, 0.27, 3.76], "O74": [1.98, 8.13, 9.0], "O75": [10.45, 9.96, 3.64], "O76": [1.57, 5.7, 2.08], "O77": [9.32, 1.36, 10.7], "O78": [4.89, 0.57, -0.14], "O79": [2.42, 5.34, 7.86], "O80": [9.3, 6.49, 4.73], "O81": [10.82, 4.25, 3.93], "O82": [3.54, 2.85, -0.38], "O83": [6.97, 9.04, -0.13], "O84": [8.25, 8.99, 5.14], "O85": [5.72, 2.57, 1.97], "O86": [-0.79, 8.85, 7.06], "O87": [5.74, 5.06, 0.31], "O88": [2.63, 7.98, 3.17], "O89": [1.11, 3.29, 0.37], "Si90": [7.08, 0.92, 4.85], "Si91": [2.23, 2.15, 0.32], "Si92": [10.29, 5.73, 3.76], "Si93": [9.19, 3.06, 0.0], "Si94": [7.47, 3.69, 5.36], "Si95": [4.91, 7.8, 6.26], "Si96": [8.21, -0.95, 0.35], "Si97": [8.7, 6.79, 1.59], "Si98": [3.6, 4.21, 7.48], "Si99": [6.42, 3.61, 10.97], "Si100": [4.05, 5.35, 4.75], "Si101": [7.13, 9.71, 6.02], "Si102": [10.17, 1.27, 9.29], "Si103": [1.81, 6.64, 3.36], "Si104": [4.61, 1.87, -1.09], "Si105": [2.7, 0.56, 2.85], "Si106": [0.77, 5.55, 7.69], "Si107": [9.69, 3.58, 7.34], "S108": [6.29, 4.38, 2.33]}}, "gap_in_hse06_ev": 6.01, "gap_in_r2scan_ev": 4.84, "levels": [{"charges": "+2/+1", "above_valence_edge_in_hse06_ev": 0.68, "below_conduction_edge_in_hse06_ev": 5.33, "above_valence_edge_in_r2scan_ev": -0.25, "notes_on_hse06": ["Here a carrier lies mainly on the film's atoms beyond the defect's first neighbours at charge +1, in a trap that the film has anyway or that the defect made."]}, {"charges": "+1/0", "above_valence_edge_in_hse06_ev": 1.0, "below_conduction_edge_in_hse06_ev": 5.01, "above_valence_edge_in_r2scan_ev": 0.2, "notes_on_hse06": ["Here a carrier lies mainly on the film's atoms beyond the defect's first neighbours at charge +1, in a trap that the film has anyway or that the defect made."]}, {"charges": "0/−1", "above_valence_edge_in_hse06_ev": 3.35, "below_conduction_edge_in_hse06_ev": 2.66, "above_valence_edge_in_r2scan_ev": 2.48}], "vertical_levels": [{"from_charge": "−1", "to_charge": "0", "above_valence_edge_in_hse06_ev": 1.66, "below_conduction_edge_in_hse06_ev": 4.35}], "states_in_hse06": [{"charge": "+2", "unpaired_electrons": 0, "lowest_of_the_charges_tried_at_fermi_levels": "below 0.68 eV", "formation_energy_in_r2scan_ev": 8.69, "correction_included_in_hse06_ev": 0.18, "bonds_of_the_added_S": "O at 1.40, O at 1.45, O at 1.51, O at 1.63 Å", "other_minima": [{"uncorrected_energy_over_this_in_hse06_ev": -0.4, "unpaired_electrons": 0, "carriers": "some trapped elsewhere in the film"}, {"uncorrected_energy_over_this_in_hse06_ev": -0.25, "unpaired_electrons": 0, "carriers": "some trapped elsewhere in the film"}, {"uncorrected_energy_over_this_in_hse06_ev": 0.33, "unpaired_electrons": 2, "carriers": "some trapped elsewhere in the film"}, {"uncorrected_energy_over_this_in_hse06_ev": 0.4, "unpaired_electrons": 2, "carriers": "some trapped elsewhere in the film"}], "unpaired_electrons_tried_in_either_method": [0, 2], "starts": {"HSE06": 5, "r²SCAN": 16}, "largest_force_ev_per_angstrom": 0.02, "relaxed_positions_of_atoms_that_moved_over_0.15_angstrom": {"Hf1": [2.17, 1.25, 8.51], "Hf2": [2.84, 9.07, 1.72], "Hf3": [10.15, 8.58, 4.73], "Hf4": [-0.04, 4.71, 1.09], "Hf5": [9.65, 5.84, 10.12], "Hf8": [10.76, 9.88, 1.73], "Hf9": [5.8, 0.82, 1.94], "Hf10": [1.38, 8.52, 7.09], "Hf11": [10.11, 1.97, 3.08], "Hf13": [6.7, 5.62, 8.4], "Hf14": [1.15, 7.43, 10.9], "Hf15": [5.96, 7.39, 0.48], "Hf16": [1.16, 0.11, 5.17], "O18": [9.5, 5.71, 2.14], "O19": [7.27, 0.12, 6.0], "O21": [1.63, 10.64, 2.58], "O23": [9.65, 8.21, 2.59], "O24": [11.42, 6.15, -0.41], "O26": [4.45, 7.92, 1.45], "O27": [2.74, 1.74, 1.98], "O28": [10.01, 1.66, 7.63], "O29": [4.65, 4.94, 3.03], "O30": [7.01, 4.39, 2.83], "O31": [7.78, 4.76, 7.06], "O32": [3.35, 2.7, 7.82], "O33": [1.04, 1.15, 6.9], "O34": [7.52, 3.05, 0.04], "O35": [2.48, 5.69, 4.36], "O36": [10.41, -0.55, 9.1], "O38": [8.51, 1.24, 3.86], "O39": [7.14, 4.68, 10.16], "O41": [3.91, 0.6, 9.52], "O42": [7.22, 7.24, 1.97], "O44": [0.64, 1.84, 9.56], "O45": [7.19, 2.85, 5.43], "O46": [9.72, 2.84, 1.22], "O48": [11.92, 3.58, 6.76], "O49": [0.79, 6.62, 6.79], "O50": [2.04, 0.62, -0.32], "O52": [5.34, 2.77, 10.26], "O53": [10.99, 0.58, 2.13], "O55": [7.48, 0.17, 1.25], "O57": [9.31, 9.8, 0.43], "O58": [-0.09, 6.65, 4.21], "O59": [8.86, 7.09, 0.06], "O60": [9.7, 3.22, 5.8], "O61": [2.88, 0.98, 4.58], "O64": [10.56, 7.75, 9.75], "O67": [2.68, 8.87, 11.43], "O68": [0.85, 8.74, 1.01], "O69": [11.17, 1.62, 4.84], "O70": [4.02, 10.89, 2.0], "O71": [-0.33, 5.35, 8.77], "O73": [5.97, 1.11, 3.88], "O75": [10.51, 10.26, 3.77], "O76": [1.27, 5.82, 2.07], "O77": [9.3, 1.46, 10.27], "O78": [5.09, 0.96, 0.06], "O79": [2.43, 5.22, 7.97], "O80": [8.78, 5.19, 4.68], "O81": [10.82, 3.95, 3.22], "O82": [3.28, 2.86, -0.38], "O83": [6.67, 9.14, -0.24], "O85": [5.3, 2.93, 1.9], "O86": [-0.82, 8.71, 6.98], "O87": [5.78, 4.98, 0.78], "O88": [2.12, 8.02, 3.28], "O89": [1.0, 3.13, 0.66], "Si90": [7.23, 1.31, 4.86], "Si91": [2.14, 2.04, 0.47], "Si92": [10.02, 5.28, 3.65], "Si93": [9.12, 2.97, -0.27], "Si94": [8.32, 3.98, 5.76], "Si97": [8.8, 7.15, 1.66], "Si102": [10.38, 1.07, 9.1], "Si103": [1.47, 6.57, 3.45], "Si104": [4.53, 2.04, -0.98], "Si105": [2.93, 0.57, 3.04], "Si106": [0.76, 5.22, 7.6], "Si107": [10.94, 2.29, 6.4], "S108": [5.75, 4.27, 2.24]}}, {"charge": "+1", "unpaired_electrons": 1, "carriers": "some trapped elsewhere in the film", "lowest_of_the_charges_tried_at_fermi_levels": "above 0.68 eV and below 1.00 eV", "formation_energy_in_r2scan_ev": 8.43, "correction_included_in_hse06_ev": -0.06, "bonds_of_the_added_S": "O at 1.50, O at 1.55, O at 1.56 Å", "atoms_with_most_spin": [{"atom": "O66", "spin": 0.82, "from_the_added_atom_angstrom": 5.7, "bonds": "Hf at 2.10, Hf at 2.19 Å"}, {"atom": "O67", "spin": 0.17, "from_the_added_atom_angstrom": 6.9, "bonds": "Hf at 2.02, Hf at 2.07, Hf at 2.18 Å"}], "other_minima": [{"uncorrected_energy_over_this_in_hse06_ev": 0.22, "unpaired_electrons": 1}, {"uncorrected_energy_over_this_in_hse06_ev": 1.08, "unpaired_electrons": 1, "carriers": "on or beside the defect"}], "unpaired_electrons_tried_in_either_method": [1], "starts": {"HSE06": 4, "r²SCAN": 25}, "largest_force_ev_per_angstrom": 0.02, "relaxed_positions_of_atoms_that_moved_over_0.15_angstrom": {"Hf3": [9.92, 8.05, 4.83], "Hf4": [0.05, 4.75, 0.92], "Hf5": [9.37, 5.66, 10.07], "Hf7": [3.82, 7.05, 9.04], "Hf8": [10.9, 9.67, 1.94], "Hf9": [5.88, 0.84, 1.8], "Hf11": [10.01, 2.06, 3.19], "Hf12": [9.5, 9.21, 8.43], "Hf14": [0.88, 7.53, 10.74], "Hf15": [6.17, 7.2, 0.49], "Hf16": [1.34, -0.04, 5.09], "O19": [7.39, -0.16, 6.07], "O20": [2.03, 9.74, 5.5], "O21": [1.71, 10.56, 2.34], "O23": [9.64, 8.07, 2.51], "O26": [4.67, 8.02, 1.29], "O27": [2.76, 1.83, 1.91], "O29": [4.9, 4.16, 3.97], "O30": [7.3, 4.11, 3.93], "O31": [6.64, 4.69, 6.52], "O32": [3.07, 2.85, 8.2], "O33": [1.04, 1.13, 6.61], "O34": [7.46, 3.2, 0.07], "O35": [2.66, 5.49, 4.19], "O36": [10.11, -0.22, 8.61], "O37": [8.12, 9.87, 9.97], "O39": [7.27, 4.61, 9.98], "O42": [7.3, 6.88, 2.13], "O45": [6.56, 2.22, 5.59], "O46": [9.68, 2.76, 1.34], "O47": [4.67, 5.11, 8.52], "O48": [11.18, 4.14, 7.12], "O49": [0.83, 6.79, 6.63], "O50": [2.05, 0.61, -0.29], "O52": [5.44, 2.72, 10.08], "O53": [11.18, 0.56, 3.29], "O54": [1.84, -0.8, 8.63], "O56": [3.46, 7.77, 6.98], "O57": [9.5, 10.14, 0.65], "O58": [0.33, 6.64, 3.95], "O59": [8.7, 6.94, 0.08], "O61": [2.95, 0.94, 4.38], "O63": [3.71, 4.36, 6.21], "O64": [10.64, 8.46, 9.84], "O66": [2.78, 6.43, 10.75], "O67": [2.64, 8.71, 11.26], "O68": [0.85, 8.63, 0.99], "O69": [8.9, 3.48, 5.89], "O70": [4.02, 10.92, 1.71], "O71": [-0.07, 6.2, 9.09], "O75": [10.95, 9.56, 3.99], "O76": [1.5, 5.59, 1.91], "O77": [9.29, 1.27, 10.55], "O78": [5.08, 1.03, -0.06], "O79": [2.27, 5.38, 8.23], "O80": [9.31, 6.1, 4.72], "O81": [10.75, 3.85, 3.72], "O82": [3.3, 2.91, -0.46], "O84": [8.14, 8.71, 5.14], "O85": [5.95, 2.81, 2.38], "O86": [-0.68, 8.84, 6.86], "O87": [5.73, 5.23, 0.23], "O88": [2.49, 7.85, 3.05], "O89": [0.94, 3.06, 0.53], "Si92": [10.31, 5.39, 3.71], "Si93": [9.02, 2.91, -0.14], "Si94": [7.33, 3.62, 5.56], "Si97": [8.83, 6.91, 1.7], "Si98": [3.45, 4.31, 7.79], "Si100": [4.03, 5.22, 4.92], "Si103": [1.81, 6.44, 3.23], "Si104": [4.52, 2.09, -1.15], "Si105": [2.95, 0.55, 2.85], "Si106": [0.69, 5.68, 7.76], "S108": [6.08, 4.19, 2.96]}}, {"charge": "0", "unpaired_electrons": 0, "carriers": "on or beside the defect", "lowest_of_the_charges_tried_at_fermi_levels": "above 1.00 eV and below 3.35 eV", "formation_energy_in_r2scan_ev": 8.64, "bonds_of_the_added_S": "O at 1.51, O at 1.55, O at 1.56 Å", "other_minima": [{"uncorrected_energy_over_this_in_hse06_ev": 0.08, "unpaired_electrons": 0}], "unpaired_electrons_tried_in_either_method": [0, 2], "starts": {"HSE06": 3, "r²SCAN": 24}, "largest_force_ev_per_angstrom": 0.029, "relaxed_positions_of_atoms_that_moved_over_0.15_angstrom": {"Hf3": [9.9, 8.07, 4.86], "Hf8": [10.88, 9.6, 1.92], "Hf9": [5.87, 0.79, 1.84], "Hf11": [9.99, 2.11, 3.19], "Hf16": [1.27, -0.02, 5.08], "O19": [7.44, -0.13, 6.08], "O20": [1.96, 9.72, 5.45], "O21": [1.65, 10.58, 2.33], "O23": [9.58, 8.07, 2.5], "O29": [4.88, 4.47, 3.63], "O30": [7.28, 4.12, 3.96], "O31": [6.69, 4.71, 6.52], "O33": [1.01, 1.11, 6.63], "O34": [7.48, 3.23, 0.1], "O35": [2.63, 5.56, 4.34], "O36": [10.16, -0.29, 8.77], "O37": [8.09, 9.86, 9.98], "O39": [7.25, 4.58, 9.94], "O42": [7.26, 6.87, 2.1], "O45": [6.53, 2.22, 5.58], "O46": [9.72, 2.81, 1.33], "O52": [5.48, 2.66, 10.08], "O53": [11.16, 0.61, 3.33], "O56": [3.45, 7.82, 6.97], "O57": [9.52, 10.1, 0.6], "O58": [0.3, 6.68, 3.96], "O59": [8.69, 6.93, 0.06], "O61": [2.88, 0.98, 4.36], "O69": [8.89, 3.45, 5.91], "O70": [3.98, 10.94, 1.75], "O75": [10.89, 9.58, 3.97], "O76": [1.5, 5.54, 2.01], "O78": [5.08, 1.01, -0.02], "O80": [9.29, 6.12, 4.73], "O81": [10.73, 3.88, 3.75], "O82": [3.35, 2.93, -0.46], "O84": [8.11, 8.71, 5.14], "O85": [5.93, 2.74, 2.47], "O86": [-0.72, 8.85, 6.89], "O87": [5.7, 5.21, 0.2], "O88": [2.53, 7.84, 3.07], "O89": [0.95, 3.13, 0.45], "Si92": [10.29, 5.42, 3.72], "Si93": [9.04, 3.0, -0.15], "Si94": [7.32, 3.61, 5.58], "Si97": [8.8, 6.91, 1.68], "Si103": [1.8, 6.45, 3.28], "Si104": [4.54, 2.06, -1.14], "Si105": [2.88, 0.57, 2.83], "S108": [6.19, 4.17, 2.85]}}, {"charge": "−1", "unpaired_electrons": 1, "carriers": "on or beside the defect", "lowest_of_the_charges_tried_at_fermi_levels": "above 3.35 eV", "formation_energy_in_r2scan_ev": 11.12, "correction_included_in_hse06_ev": 0.35, "bonds_of_the_added_S": "O at 1.49, O at 1.56 Å", "atoms_with_most_spin": [{"atom": "S108", "spin": 0.58}, {"atom": "O30", "spin": 0.19, "from_the_added_atom_angstrom": 1.5, "bonds": "S at 1.49, Hf at 2.24 Å"}], "other_minima": [{"uncorrected_energy_over_this_in_hse06_ev": 1.97, "unpaired_electrons": 1, "carriers": "some trapped elsewhere in the film"}], "unpaired_electrons_tried_in_either_method": [1], "starts": {"HSE06": 2, "r²SCAN": 26}, "largest_force_ev_per_angstrom": 0.026, "relaxed_positions_of_atoms_that_moved_over_0.15_angstrom": {"Hf1": [1.76, 1.39, 8.5], "Hf2": [3.0, 8.82, 1.3], "Hf3": [10.09, 7.91, 4.96], "Hf4": [0.39, 5.11, 0.5], "Hf5": [9.36, 5.69, 9.92], "Hf6": [2.93, 10.35, 9.74], "Hf7": [3.67, 7.18, 9.37], "Hf8": [10.91, 9.6, 2.04], "Hf10": [1.57, 8.84, 6.99], "Hf11": [9.85, 1.89, 2.98], "Hf12": [9.56, 9.5, 8.38], "Hf13": [6.44, 5.42, 8.62], "Hf14": [0.83, 7.88, 10.75], "Hf15": [6.18, 7.12, 0.54], "Hf16": [1.28, 0.03, 5.09], "Hf17": [6.62, 8.5, 9.42], "O18": [10.25, 5.48, 1.96], "O19": [7.57, -0.54, 5.93], "O20": [2.1, 9.81, 5.43], "O21": [1.72, 10.29, 2.37], "O22": [5.54, 6.78, 10.21], "O23": [9.77, 7.95, 2.64], "O24": [11.6, 6.21, -1.14], "O26": [4.89, 8.22, 1.36], "O27": [2.31, 1.46, 1.56], "O28": [9.22, 2.32, 7.51], "O29": [5.47, 3.96, 4.91], "O30": [8.0, 3.14, 2.93], "O31": [6.04, 3.92, 7.42], "O32": [2.78, 3.04, 8.16], "O33": [1.08, 1.1, 6.66], "O34": [7.56, 3.23, 0.19], "O35": [3.55, 5.17, 3.58], "O36": [10.16, 0.04, 8.49], "O37": [8.11, 9.88, 9.99], "O38": [8.76, 1.11, 4.4], "O39": [7.22, 4.8, 10.39], "O41": [3.82, 0.89, 9.29], "O42": [7.64, 6.6, 1.84], "O43": [5.62, 8.93, 5.86], "O44": [0.17, 2.43, 9.13], "O45": [6.54, 1.78, 5.81], "O46": [9.74, 2.16, 1.0], "O47": [4.12, 5.31, 8.62], "O48": [10.6, 4.46, 6.68], "O49": [0.54, 7.05, 6.27], "O50": [1.81, 1.12, -1.03], "O51": [7.94, 7.0, 9.2], "O52": [5.52, 2.77, 10.24], "O53": [11.16, 0.4, 3.22], "O55": [7.45, 0.14, 0.99], "O56": [3.43, 7.8, 7.09], "O57": [9.49, 10.1, 0.75], "O58": [1.02, 5.84, 3.87], "O59": [9.43, 7.06, 0.05], "O60": [8.47, 4.72, 8.23], "O61": [2.75, 1.02, 4.14], "O62": [4.97, 6.47, 5.34], "O63": [3.24, 4.66, 6.14], "O64": [10.64, 8.83, 9.84], "O65": [4.6, 9.08, 9.44], "O66": [2.83, 7.06, 11.16], "O67": [2.19, 9.5, 11.37], "O68": [0.75, 8.45, 1.02], "O69": [8.06, 3.92, 5.79], "O70": [3.95, 10.88, 1.7], "O71": [-0.69, 6.59, 8.54], "O72": [5.82, 7.2, 7.73], "O73": [6.4, 0.3, 3.64], "O74": [1.98, 8.32, 9.06], "O75": [10.96, 9.51, 4.09], "O76": [1.99, 5.54, 1.5], "O77": [8.97, 1.66, 10.07], "O78": [4.87, 0.88, -0.17], "O79": [1.65, 5.46, 8.04], "O80": [9.77, 5.98, 4.47], "O81": [10.74, 3.51, 3.63], "O82": [3.39, 3.01, -0.33], "O83": [7.16, 8.89, -0.17], "O84": [8.21, 8.24, 5.37], "O85": [5.71, 2.67, 2.14], "O86": [-0.59, 9.11, 6.91], "O87": [5.58, 5.17, 0.46], "O88": [2.69, 7.64, 2.89], "O89": [0.9, 3.27, 0.29], "Si90": [7.31, 0.67, 4.91], "Si91": [2.06, 2.2, 0.15], "Si92": [10.74, 5.1, 3.57], "Si93": [9.1, 2.93, -0.24], "Si94": [6.53, 3.37, 5.99], "Si95": [4.89, 7.62, 6.43], "Si96": [8.32, -1.07, 0.4], "Si97": [9.21, 6.82, 1.63], "Si98": [2.97, 4.54, 7.73], "Si99": [6.34, 3.73, 11.26], "Si100": [4.28, 5.04, 4.99], "Si101": [7.19, 9.29, 6.04], "Si102": [9.94, 1.6, 8.77], "Si103": [2.35, 6.08, 2.96], "Si104": [4.53, 2.16, -1.13], "Si105": [2.76, 0.39, 2.67], "Si106": [0.21, 5.91, 7.4], "Si107": [9.12, 3.85, 7.01], "S108": [6.7, 3.79, 2.58]}}]}